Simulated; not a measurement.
{"formula": "HoP5", "space_group": "P2_1/m", "property": "relaxed structure and formation energy", "method": {"name": "r²SCAN", "program": "our DFT code", "known_error": "On compounds of trivalent lanthanides with 4f in the core in our tests, it missed measured volumes by 1.5% and five formation enthalpies by 0.1 eV per atom on average. Its competing phases and elements may have used one too. Put on one zero, their energies agreed within 0.13 meV per atom in nine of ten, but about one magnetic run in fifty ended in another state."}, "notes": ["A learned potential took the relaxation's first steps, and DFT finished it. No distortion of lower symmetry was looked for, except any that an order of spins or orbitals brings, so the crystal may be unstable against one.", "The hull is built from a list of measured and predicted phases of these elements, in the same method. Most of those were relaxed by a learned potential and then loosely by DFT, which in a few left the potential's cell as it was.", "A label such as P1 counts that element's sites, in the structure's order.", "Our list of phases has no other structure of this formula, so none was compared.", "Ho is calculated as trivalent, with its 4f electrons held in the core, so their moment and levels are left out. Its PAW file is pslibrary's, regenerated with an added f projector that was set by agreement with VASP."], "caution": "Some of these results are doubtful; see the notes after them.", "structure": {"cell": {"a": 4.945, "b": 9.382, "c": 5.342, "beta": 102.37}, "sites": [["Ho", "2e", 0.0028, 0.25, 0.3474], ["P", "2e", 0.278, 0.25, 0.893], ["P", "4f", 0.2866, 0.5289, 0.4037], ["P", "4f", 0.3842, 0.5924, 0.0445]], "relaxed_in": "r²SCAN", "before_relaxation": {"source": "a calculated one from the Materials Project", "space_group": "P2_1/m", "cell": {"a": 4.947, "b": 9.367, "c": 5.336, "beta": 102.3}, "sites": [["Ho", "2e", 0.0018, 0.25, 0.3474], ["P", "2e", 0.2791, 0.25, 0.8931], ["P", "4f", 0.2874, 0.5286, 0.4035], ["P", "4f", 0.385, 0.5923, 0.0452]]}}, "values": {"formation_energy_eV_per_atom": -0.646, "energy_above_hull_meV_per_atom": 0, "band_gap_eV": 0.31, "gap_is_direct": false, "least_direct_gap_eV": 0.96, "density_g_per_cm3": 4.39, "volume_Å3_per_atom": 20.18, "magnetic_order_without_4f_moments": "none", "dimensions_of_bonding": 3, "is_polar": false, "nearest_neighbours_Å": {"P–P": 2.16, "Ho–P": 2.92}, "neighbours": {"Ho": "8 P at 2.92 to 3.03 Å [1 more P at 3.87 Å]", "P1": "2 P at 2.20 Å (84° apart) and 2 Ho at 2.94 and 3.03 Å", "P2": "2 P at 2.16 and 2.21 Å (96° apart) and 2 Ho at 2.95 and 2.99 Å", "P3": "3 P (1 at 2.16, 1 at 2.19 and 1 at 2.20 Å) and 1 Ho at 2.92 Å"}, "lowest_mixture_of_other_formulas": [{"formula": "P", "space_group": "P2/c", "share_of_atoms": 0.667, "formation_energy_eV_per_atom": -0.02, "lies_below_the_elements_reference": true}, {"formula": "HoP", "space_group": "Fm-3m", "share_of_atoms": 0.333, "formation_energy_eV_per_atom": -1.866, "structure_is_from": "the Materials Project"}], "energy_above_that_mixture_meV_per_atom": -11}, "notes_on_the_results": {"notes": ["With a gap as narrow as this crystal's, r²SCAN can put the wrong valley lowest, as it does in Ge.", "The formation energy is relative to hcp Ho (with weak ferromagnetic 5d moments in r²SCAN; another order or stacking of that metal may lie slightly lower) and black P (measured enthalpies start from red P or else from white P, which lies higher).", "The relaxed crystal is itself among the listed phases, one from the Materials Project, and the Materials Project or the COD lists a sample in its space group.", "Formation energies here have false steps from one lanthanide to the next. The energy above the hull mostly cancels these steps. These calculations overstate the lanthanides' contraction. In our r²SCAN tests against measured cells, insulators' volumes were typically 2% too large with Pr or Nd and 1 to 2% too small with Dy to Tm, against 0.5% too large with Y, La or Lu.", "No moments survive from a start with parallel spins.", "The band gap is indirect, from the zone-boundary point k = (0.5, 0, 0) to a point near k = (0, 0.08, 0.5). The least direct gap lies at a point near k = (0, 0.12, 0.5). Here k is in the reciprocal axes of the conventional cell.", "In r²SCAN, a gap as narrow as this crystal's is often half the real one, or less."]}, "run_times": {"relaxation_and_ground_state": ["The learned potential PET-OMat, first guess at the structure, which DFT may not use (12 atoms): 9 s on 4 vCPUs (Intel Xeon).", "Our DFT code, r²SCAN single point, 3 runs (12 atoms): from 12 s (40 k-points, spin-polarised) to 15 s (160 k-points) on 4 vCPUs, summing to 41 s.", "Our DFT code, r²SCAN relaxation (12 atoms, 90 k-points, 6 steps): 8 s on 16 vCPUs (AMD EPYC).", "Our DFT code, r²SCAN single point with band energies (12 atoms, 108 k-points, bands at 178 k-points): 10 s on 16 vCPUs (AMD EPYC).", "Our DFT code, r²SCAN single point with band energies, 2 runs (12 atoms, 108 k-points): 12 s (bands at 9 k-points) and 14 s (bands at 29 k-points) on 4 vCPUs (AMD EPYC).", "Together these used 9.9 vCPU-minutes."]}}